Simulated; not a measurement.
{"formula": "LaHfTaIr2", "space_group": "I-4m2", "property": "optical response and colour of a metal", "method": {"name": "r²SCAN", "program": "dft", "known_error": "In our tests on 21 metals, its reflectance near 633 nm missed the measured one by 4 percentage points in the median, but by 19 to 28 in copper, TiN and AuAl₂, and in an earlier test by 38 in VN."}, "notes": ["The spectrum is that of independent particles, without local fields or spin–orbit coupling. The free electrons' damping isn't calculated, but taken as 0.1 eV. The transitions between bands are smeared by 0.1 eV, and their lifetimes, which would smooth peaks and dips, are left out.", "A reflectance is a flat surface's at normal incidence, and the colour is that of its mirror reflection in daylight. They and ε are means over polarisations. The film is free-standing and has that mean ε, and the sunlight is AM1.5G. The sphere is far smaller than the wavelength, and a value for a range is a mean over photon energy. The dip is the lowest clear local minimum from 390 to 750 nm, and its place is only rough.", "r²SCAN misplaces the f levels of La, so the transitions from or to them are unreliable.", "The lowest plasmon is taken as the first energy at which ε₁ rises through zero with an ε₂ under 2, or under 5 if that zero is sharp. The strongest peak of energy loss can lie far higher. Over 8 eV ε₁ often grazes zero, so the plasmon can be many eV wide, and another zero could have counted. Its energy hasn't been tested against measurement."], "values": {"unscreened_plasma_energy_of_free_electrons_eV": 4.06, "least_unscreened_plasma_energy_over_polarisations_eV": 3.03, "polarisation_of_plasmon_and_onset": "across c", "lowest_plasmon_eV": 13.99, "interband_onset_eV": null, "reflectance_percent": {"450 nm": 44, "550 nm": 50, "633 nm": 52, "650 nm": 51}, "permittivity_at_633_nm": {"ε1": 3.2, "ε2": 22}, "dip_in_reflectance": {"wavelength_nm": 420, "reflectance_percent": 39}, "interband_ε2": {"0.5 eV": 33, "0.75 eV": 28, "1 eV": 23, "1.25 eV": 22, "1.5 eV": 21, "2 eV": 21, "3 eV": 11, "5 eV": 11}, "colour_CIELAB": {"L*": 76, "a*": -1, "b*": 7, "C*": 7}, "sunlight_absorbed_by_an_opaque_piece_percent": 47, "daylight_through_a_10_nm_film_percent": 24, "width_of_hyperbolic_range_eV": 0.0, "absorption_of_a_small_sphere_in_water_um2_per_um3": {"400 to 700 nm": 15, "700 to 1350 nm": 6.2}, "mean_interband_ε2_from_800_to_2500_nm": 25}, "structure": {"cell": {"a": 4.496, "c": 10.759}, "sites": [["La", "2a", 0, 0, 0], ["Hf", "2c", 0, 0.5, 0.25], ["Ta", "2d", 0, 0.5, 0.75], ["Ir", "4e", 0, 0, 0.3758]], "relaxed_in": "r²SCAN", "starting_structure": "a calculated one from the Alexandria database"}, "ground_state": {"method": "r²SCAN", "program": "dft", "energy_above_hull_meV_per_atom": 9, "magnetic_order": "none"}, "notes_on_the_results": {"notes": ["The free electrons' plasma energy is 4.06 eV (4.5 across c and 3.0 along c). The plasmon is given for light polarised across c, where the crystal conducts best. That polarisation's ε₁ first rises through zero at 1.53 eV, but with an ε₂ of 16 that is too damped to count as a plasmon. The lowest zero that is sharp, or has little loss, is the plasmon at 13.99 eV.", "Up to 8 eV, the mean ε₂ of the transitions between bands has a local peak of 14 at 3.4 eV. For light polarised across c, the ε₂ of the transitions between bands is already over 1 at 0.3 eV, the lowest energy that is looked at, so no onset is given. A clear window, in which it stays under 1 just above the plasmon, is looked for only where the plasmon lies under 5 eV.", "At 633 nm, by axis, ε is 3.5 + 17i across c and 2.5 + 33i along c. Depending on the polarisation, it reflects 48% across c and 60% along c, a contrast of 13 points by the unrounded values.", "The absorption of a small sphere of it in water has no strong, clear peak between 0.5 and 5 eV, but rises to 43 μm² per μm³ by 5 eV. The sphere's plasmon needs ε₁ near −3.5 and a small ε₂.", "From 2.02 eV to 2.99 eV, ε₁ is negative for one polarisation and positive for another, and that is the widest of several such stretches. But to count as hyperbolic it has to be larger in size than ε₂ in both, and no such range is 0.05 eV wide. Within that stretch it comes nearest at 2.67 eV, where ε is 4.0 + 12i across c and −4.7 + 14i along c."]}, "run_times": {"this_property": ["r²SCAN single point with independent-particle optics (5 atoms, 576 k-points, 107 bands, k·p interpolation between the k-points): 72 s on 4 vCPUs (AMD EPYC)."]}}